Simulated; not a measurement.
{"formula": "DyPt2Si", "space_group": "Pnma", "property": "electric field gradients and quadrupole couplings", "method": {"name": "r²SCAN", "program": "our DFT code", "known_error": "These runs use's own PAW data, which differ from the ground state's."}, "notes": ["The gradients are for atoms at rest. Vzz is the tensor's principal value of largest size.", "Spin–orbit coupling is left out, which can move the gradients at and beside Pt. In our tests it moved some heavy elements' by next to nothing, and Bi's in Bi₂Se₃ by over half.", "We haven't compared a gradient at Pt with measurement, so the known error doesn't cover it.", "In our tests on five metals of lanthanides with 4f in the core, each relaxed in both codes, our DFT code's and VASP's gradients at atoms other than the lanthanide and Pt differed by up to a quarter, and small ones and their asymmetries by more.", "The remaining notes are on the crystal's structure and ground state.", "Dy is calculated as trivalent, with its 4f electrons held in the core, so their moment and levels are left out. Its PAW file is pslibrary's, regenerated with an added f projector that was set by agreement with VASP.", "The ground state's values with spin–orbit coupling are our DFT code's without it, plus the changes that VASP finds in r²SCAN, since our DFT code can't add it with our PAW files that hold 4f electrons in the core."], "caution": "Some of these results are doubtful; see the notes after them.", "values": {"sites": {"Dy": {"Vzz_1e21_V_per_m2": null}, "Pt": {"Vzz_1e21_V_per_m2": -17.3, "asymmetry": 0.42, "Vzz_axis": "towards a neighbouring Pt"}, "Si": {"Vzz_1e21_V_per_m2": 1.86, "asymmetry": 0.32}}}, "structure": {"cell": {"a": 7.288, "b": 6.917, "c": 5.509}, "sites": [["Dy", "4c", 0.0264, 0.25, 0.1378], ["Pt", "8d", 0.1808, 0.0509, 0.5908], ["Si", "4c", 0.3786, 0.25, 0.8627]], "relaxed_in": "r²SCAN", "starting_structure": "a calculated one from the Materials Project"}, "ground_state": {"method": "r²SCAN", "program": "our DFT code", "energy_above_hull_meV_per_atom": 0, "magnetic_order_without_4f_moments": "none"}, "notes_on_the_results": {"notes": ["In 10²¹ V/m², Vzz comes out as −9.52 (asymmetry 0.12) at Dy. That isn't given as a value, since the 4f electrons are frozen as a round shell, which leaves out their own gradient.", "By Löwdin's projections in our DFT code, Pt's d orbitals hold 8.99 electrons, and dxy + dx²−y² − (dxz + dyz)/2 − dz² is +0.11, with z along the axis of Vzz. These counts move charge from anions to cations, so they compare only between sites with like neighbours, and to about 0.03 electron. A positive imbalance makes Vzz more positive, but uneven p orbitals, which aren't counted, often outweigh it.", "The gradient at Pt is what is left of large parts that cancel.", "At Si, a coarser mesh of k-points may change the gradient by up to a quarter, or by 0.04 × 10²¹ V/m² where it is small."]}, "run_times": {"this_property": ["Our DFT code, r²SCAN single point with electric field gradients (16 atoms, 672 k-points): 4.5 min on 4 vCPUs (Intel Xeon).", "Our DFT code, r²SCAN single point with electric field gradients on a coarser k-mesh as a check (16 atoms, 336 k-points): 75 s on 4 vCPUs (Intel Xeon).", "Our DFT code, r²SCAN single point (16 atoms, 336 k-points): 28 s on 16 vCPUs (AMD EPYC).", "Together these used 30 vCPU-minutes."]}}